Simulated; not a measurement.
{"formula": "Mn3NiAs4", "space_group": "P2/m", "property": "magnetic moments under pressure", "method": {"name": "r²SCAN, from cells of slightly less and more volume with the shape and atoms relaxed, at 0 K", "program": "dft", "known_error": "In our tests of r²SCAN on three strongly magnetic metals, the net moment's fall with pressure was within 12% of the measured one in two of them, but three times too small in YFe₂, and in 29 crystals whose d ln m/d ln V was 1 or more, another meta-GGA found no magnetic order in half, and typically differed by a factor of two in the rest."}, "notes": ["r²SCAN can give V, Cr or Mn moments that are too large, or that the real metal lacks, and may then make it far too soft. In one test, on ten metals in which a third or more of the atoms were of those elements and had at least 1 μB, three bulk moduli were 24 to 43% below the measured ones, and the rest within 18%.", "The remaining notes are on the crystal's structure and ground state.", "r²SCAN can give a metal moments that are too large, or that the real one lacks, and can choose the wrong order.", "r²SCAN's large moments on Mn made several metals' volumes over 5% too large in our tests."], "caution": "The crystal's structure or ground state is in some doubt; see the notes after the results.", "values": {"log_moment_slope_with_log_volume": 0.98, "hydrostatic_bulk_modulus_GPa": 61.3}, "structure": {"cell": {"a": 5.549, "b": 3.669, "c": 6.358, "beta": 90.31}, "sites": [["Mn", "1a", 0, 0, 0], ["Mn", "1d", 0.5, 0, 0], ["Mn", "1f", 0, 0.5, 0.5], ["Ni", "1h", 0.5, 0.5, 0.5], ["As", "2m", 0.2657, 0, 0.6623], ["As", "2n", 0.2588, 0.5, 0.1722]], "relaxed_in": "r²SCAN", "starting_structure": "a guess, made by putting other elements into another crystal's structure, and relaxing or resizing it with learned potentials"}, "ground_state": {"method": "r²SCAN", "program": "dft", "energy_above_hull_meV_per_atom": 53, "magnetic_order": "ferrimagnetic", "kind_of_order_is_decided_in_this_method": false}, "notes_on_the_results": {"notes": ["With 2% less and more volume (steps of 0.02 in ln V), and the shape and atoms relaxed, in the same magnetic order, the pressure changes by +1.30 and −1.15 GPa, which is a bulk modulus of 61.3 GPa. Each 1% of volume changes a by 0.40%, b by 0.34% and c by 0.26%, and the angles too.", "The integral of the spin density's size, which is 1.54 μB per atom, changes by −2.35% when squeezed and by +1.56% when stretched, so d ln m/d ln V is 0.98. The net moment changes by −0.320 and +0.460 μB per formula unit.", "The remaining notes are on the crystal's structure and ground state.", "The magnetic order is undecided, since the lowest states are too close to rank with confidence."]}, "run_times": {"this_property": ["r²SCAN relaxation in a fixed cell, 9 runs (8 atoms, 672 k-points, spin-polarised): from 34 s (3 steps) to 53 s (4 steps) on 16 vCPUs (AMD EPYC), summing to 6.4 min."]}}